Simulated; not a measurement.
{"property": "formation energy and charge levels of a defect in a 2D semiconductor or insulator", "host": "monolayer HfS₂ (1T)", "formula": "HfS2", "defect": "Sb on a site of S", "symbol": "Sb_S", "series": ["Atoms on a site of S, in monolayer HfS₂, with what is put in changing", "Monolayers with Sb on the site of an anion, with the host changing"], "method": "Plane-wave PAW DFT in our DFT code, on a free-standing monolayer that repeats only in its plane, with no symmetry and no vibrations. r²SCAN+rVV10 made 62 rough relaxations in a cell of 36 sites at one k-point, from different sites, remade bonds, random moves and net spins, and from the lowest neutral shapes among 120 relaxations in the learned potential PET-MAD and in another. r²SCAN+rVV10 relaxed the lowest few at each charge in the main cell of 108 sites at Γ, and HSE06, which has no dispersion here, relaxed the lowest few of those, and each charge's shape at the next. r²SCAN+rVV10 also tried HSE06's lowest. rev-vdW-DF2 relaxed only r²SCAN+rVV10's lowest, or failing that HSE06's. Each of these three functionals has its own lattice, which is held. Forces were brought under 0.025 eV/Å. The charges from −2 to +2 were tried. The screened hybrid is a single point on HSE06's structure. It is r²SCAN with a share of exact exchange that follows the sheet's calculated screening, from 10% at short range to 100% at long range. Spin–orbit coupling is only in the values that name it, which are single points with any moment along the normal. Each listed charge's lowest state in the main cell was tested by our DFT code's search for lower electronic states. A charged cell is corrected to a lone defect by our own form of the dielectric-slab correction (after Komsa and others, Phys. Rev. X 4, 031044), with r²SCAN+rVV10's static polarisabilities and the far atoms' potentials.", "lab_check_and_known_error": "This kind missed its lab check for levels, sites and ionisation energies, and passed it for the type of doping. The levels were measured by tunnelling in Mo and W dichalcogenides on substrates, while these sheets are free, and are themselves uncertain by 0.1 to 0.35 eV. With spin–orbit shifts added, HSE06's one-electron levels missed 21 measured depths by 0.30 eV on average (14% of the gap, against a mark of 10%), mostly by being shallower, and ordered 87% of clearly different pairs rightly. Its charge transition levels missed 12 by 0.29 eV (15%), the screened hybrid's by 0.27 (14%), and both ordered only 55% rightly. HSE06 had the measured type of doping in 24 of 26 cases, and the site, shape or spin in 10 of 14, some of them measured on thicker crystals, and two hosts' ionisation energies missed by 3% on average. Before doubtful measurements were set aside those were 25 of 29, 10 of 15 and, for three hosts, 6%. No formation energy was checked against a measurement. In r²SCAN+rVV10, and mostly in Mo and W dichalcogenides, a cell about twice as large moved formation energies and levels by 0.02 eV on average (under 1% of the mean energy or gap), though a shallow carrier's can move by 0.2. In that functional VASP repeated 49 formation energies to 0.02 eV on average (0.7% of their mean size), and 99 levels to under 0.01 eV (0.3% of the gap). In 59 cases from across this kind, a search with three times the starts found an HSE06 state that was over 0.1 eV lower (4% of a typical gap) at 10 of 195 charges, by up to 0.85 eV, though at none in a Mo or W dichalcogenide.", "definitions": "A defect counts as named while its guests stay near their sites and no other atom leaves its own by most of a bond. Other defects of the same atoms, such as swaps, weren't searched in full. Charge transition levels are thermodynamic, between the lowest shapes and spins found at each charge, and include the weakly screened energy of charging a sheet in vacuum. Of the band gaps, only the screened hybrid's and G₀W₀'s have that energy too, so a level just beyond another method's edge (a negative depth) can be inside a free sheet's gap. The screened hybrid's depths can be a few tenths of an eV too large, as its gap is mostly wider than G₀W₀'s and lacks spin–orbit coupling. A substrate or a dielectric would narrow the gap, and make donors and acceptors shallower. A carrier spreads over the cell if its mean weight on the outer half of the atoms is over 60% of that on all. A charge that is only such a carrier isn't counted, and a method that doesn't hold a charge has no value for its levels. A defect that is positive at mid-gap acts as a donor, and one that is negative as an acceptor, while a neutral one may still be a deep trap. There two charges are given where a level lies within 0.1 eV, and a neutral defect's spread carrier counts as given up. The screening length is 2π times the in-plane polarisability. One-electron levels are Kohn–Sham eigenvalues above that method's valence band, aligned by the far atoms with no charge correction. They're among the ten bands on either side of the last filled one, less those that spread over the cell. Without spin or spin–orbit coupling each holds two electrons. HSE06's solid reservoirs have r²SCAN+rVV10's cells, which are scaled to its own minimum unless they hold layers, chains or molecules. In a limit that is rich in one of the host's elements, the monolayer sets the other's, and no further compound is considered. A method in which the monolayer is unstable against its elements has no such limits. Heights count from the bent sheet, and nearest atoms are in Å from the defect's middle, with z along the normal. Moments are Hirshfeld's. A small v is a vacancy.", "notes": ["At the charge -2, r²SCAN+rVV10 didn't hold a further electron at the defect.", "The charge +3 wasn't tried, and may be stable too."], "host_values": {"lattice_constants_Å": {"HSE06": [3.649], "r²SCAN+rVV10": [3.633], "rev-vdW-DF2": [3.629]}, "bonds_in_HSE06_Å": {"Hf–S": [2.55]}, "band_gap_eV": {"HSE06": 2.18, "screened hybrid": 3.05, "r²SCAN+rVV10": 1.63, "rev-vdW-DF2": 1.22, "r²SCAN+rVV10 with spin–orbit coupling": 1.56, "G₀W₀ from r²SCAN, on HSE06's structure": 3.04}, "valence_band_from_the_vacuum_eV": {"HSE06": -7.06, "screened hybrid": -7.5, "r²SCAN+rVV10": -6.71, "rev-vdW-DF2": -6.52, "r²SCAN+rVV10 with spin–orbit coupling": -6.64}, "static_screening_length_in_r²SCAN+rVV10_Å": 101.8, "carriers_trapped_by_the_perfect_sheet": {"about": "In the same cells and methods, the sheet with no defect was searched for a pair of holes or of electrons that traps itself, from joined atoms and broken bonds, and in HSE06 for a single carrier, from a few distortions. A positive depth means that they are lower trapped than in the band, and a negative one that the state is metastable. No barrier to trapping was calculated, and none of this was checked against a measurement.", "states": [{"carriers": "two holes", "structure_in_HSE06": "Of the host's atoms, these have drawn together: S–S from 3.65 to 2.09 Å. Of the host's atoms, these have drawn apart: Hf–S from 2.55 to 3.66 Å (×2). The sheet bends by 0.2 Å across the cell.", "transition": "(+2/0)", "above_the_valence_band_eV": {"HSE06": -0.27, "screened hybrid": 0.06, "r²SCAN+rVV10": -0.7}}]}, "formation_energy_eV_per_formula_unit": {"HSE06": -5.32, "r²SCAN+rVV10": -5.21, "rev-vdW-DF2": -4.72}}, "formation_energy_when_neutral_eV": {"from solid Sb (R-3m) and α-S": {"HSE06": 3.56, "r²SCAN+rVV10": 3.58, "rev-vdW-DF2": 3.35}, "on the two limits": "They are lower bounds, since a guest's own compounds with the host's elements may form first, which can raise them by several eV.", "Hf-rich, with Sb from solid Sb (R-3m)": {"HSE06": 0.9, "r²SCAN+rVV10": 0.98, "rev-vdW-DF2": 0.99}, "S-rich, with Sb from solid Sb (R-3m)": {"HSE06": 3.56, "r²SCAN+rVV10": 3.58, "rev-vdW-DF2": 3.35}}, "charge_with_the_Fermi_level_at_mid_gap": {"HSE06": "+1 or 0", "screened hybrid": "+1 or 0", "r²SCAN+rVV10": "+1 or 0", "rev-vdW-DF2": "+1 or 0"}, "charges_stable_within_the_gap": {"HSE06": [2, 1, 0, -1], "screened hybrid": [2, 1, 0, -1]}, "charge_transition_levels": [{"transition": "(+2/+1)", "from_the_vacuum_eV": {"HSE06": -6.33, "screened hybrid": -6.44, "r²SCAN+rVV10": -6.41, "rev-vdW-DF2": -6.33, "r²SCAN+rVV10 with spin–orbit coupling": -6.42}, "above_the_valence_band_eV": {"HSE06": 0.73, "screened hybrid": 1.05, "r²SCAN+rVV10": 0.3, "rev-vdW-DF2": 0.19, "r²SCAN+rVV10 with spin–orbit coupling": 0.22}, "below_the_conduction_band_eV": {"HSE06": 1.45, "screened hybrid": 2.0, "r²SCAN+rVV10": 1.33, "rev-vdW-DF2": 1.03, "r²SCAN+rVV10 with spin–orbit coupling": 1.34}}, {"transition": "(+1/0)", "from_the_vacuum_eV": {"HSE06": -5.88, "screened hybrid": -5.92, "r²SCAN+rVV10": -5.88, "rev-vdW-DF2": -5.92, "r²SCAN+rVV10 with spin–orbit coupling": -5.9}, "above_the_valence_band_eV": {"HSE06": 1.17, "screened hybrid": 1.57, "r²SCAN+rVV10": 0.83, "rev-vdW-DF2": 0.6, "r²SCAN+rVV10 with spin–orbit coupling": 0.74}, "below_the_conduction_band_eV": {"HSE06": 1.01, "screened hybrid": 1.48, "r²SCAN+rVV10": 0.79, "rev-vdW-DF2": 0.62, "r²SCAN+rVV10 with spin–orbit coupling": 0.82}}, {"transition": "(0/-1)", "from_the_vacuum_eV": {"HSE06": -5.6, "screened hybrid": -5.64, "r²SCAN+rVV10": -5.58, "rev-vdW-DF2": -5.64, "r²SCAN+rVV10 with spin–orbit coupling": -5.56}, "above_the_valence_band_eV": {"HSE06": 1.46, "screened hybrid": 1.86, "r²SCAN+rVV10": 1.13, "rev-vdW-DF2": 0.88, "r²SCAN+rVV10 with spin–orbit coupling": 1.08}, "below_the_conduction_band_eV": {"HSE06": 0.73, "screened hybrid": 1.2, "r²SCAN+rVV10": 0.5, "rev-vdW-DF2": 0.34, "r²SCAN+rVV10 with spin–orbit coupling": 0.49}}], "agreement_of_the_methods": "HSE06, r²SCAN+rVV10 and rev-vdW-DF2 agree on the sign of the formation energy from the elements, and span 0.23 eV, or 6% of the largest. HSE06, screened hybrid, r²SCAN+rVV10 and rev-vdW-DF2 agree on its charge at mid-gap, though a level lies close to there. From the vacuum, the 4 functionals' (+2/+1) levels span 0.11 eV, or 5% of HSE06's gap. From the vacuum, the 4 functionals' (+1/0) levels span 0.04 eV, or 2% of HSE06's gap. From the vacuum, the 4 functionals' (0/-1) levels span 0.06 eV, or 3% of HSE06's gap.", "states": [{"charge": 2, "method": "HSE06", "net_spin_μB": 1, "structure": "One Sb lies 0.82 Å outwards and 0.93 Å sideways from a site of S, with 1 S at 2.54 Å and 2 Hf at 3.05 and 3.29 Å. From it, that site's other neighbours are 1 Hf at 4.01 Å. The sheet bends by 0.3 Å across the cell.", "largest_moments_μB": ["Sb 0.57", "S 0.08", "Hf 0.06", "S 0.06"], "Bader_charges_e": ["Sb +0.17"], "one_electron_levels_in_the_gap_eV": {"HSE06": ["0.69: up, filled, 46% on Sb, 39% on S, 15% on Hf", "0.09: down, filled, 45% on Sb, 36% on S, 19% on Hf", "1.93: down, empty, 34% on Sb, 33% on Hf, 33% on S"], "r²SCAN+rVV10 with spin–orbit coupling": ["0.52: filled", "1.32: empty"]}, "charge_correction_eV": 1.95, "nearest_atoms": ["Sb 0.46 -0.07 1.99", "S 2.88 0.02 1.21", "Hf -0.43 -2.18 -0.36", "Hf -2.47 1.24 -0.40", "Hf 1.43 1.19 -0.61", "S 1.37 -3.08 1.19", "S 1.33 3.11 1.10", "S -3.96 0.12 1.27", "S -2.17 -3.00 1.27", "S -2.22 3.13 1.20", "S -2.26 -0.97 -1.59", "S -0.53 2.18 -1.74", "S 1.36 -1.05 -1.76"]}, {"charge": 1, "method": "HSE06", "net_spin_μB": 2, "structure": "One Sb lies 0.71 Å outwards from a site of S, with 3 Hf at 3.16 Å. The sheet bends by 0.2 Å across the cell.", "largest_moments_μB": ["Sb 1.12", "Hf 0.10", "Hf 0.10", "Hf 0.10", "S 0.05", "S 0.05", "S 0.05"], "Bader_charges_e": ["Sb -0.30"], "one_electron_levels_in_the_gap_eV": {"HSE06": ["0.47 (×2): up, filled, 47% on S, 39% on Sb, 14% on Hf", "0.25: down, filled, 56% on Sb, 25% on S, 19% on Hf", "1.88 (×2): down, empty, 40% on Sb, 30% on Hf, 29% on S"], "r²SCAN+rVV10 with spin–orbit coupling": ["0.30: filled", "0.42: filled", "1.18: empty", "1.36: empty"]}, "charge_correction_eV": 0.49, "nearest_atoms": ["Sb 0.00 0.00 1.99", "Hf 0.00 -2.19 -0.29", "Hf -1.91 1.10 -0.29", "Hf 1.90 1.10 -0.29", "S -1.79 3.09 1.30", "S 1.79 3.09 1.30", "S -1.78 -3.09 1.30", "S -3.57 0.01 1.30", "S 1.77 -3.09 1.30", "S 3.57 0.01 1.30", "S 0.00 2.11 -1.60", "S -1.83 -1.05 -1.60", "S 1.83 -1.05 -1.60"], "next_states_found": [{"higher_by_eV": {"HSE06": 0.09}, "net_spin_μB": 0, "structure": "One Sb lies 0.67 Å outwards and 0.66 Å sideways from a site of S, with 1 S at 2.62 Å and 3 Hf at 2.97, 3.01 and 3.58 Å. The sheet bends by 0.2 Å across the cell."}]}, {"charge": 0, "method": "HSE06", "net_spin_μB": 1, "structure": "One Sb lies 0.63 Å outwards and 0.08 Å sideways from a site of S, with 3 Hf at 2.96 (×2) and 3.03 Å.", "largest_moments_μB": ["Sb 0.53", "Hf 0.11"], "Bader_charges_e": ["Sb -0.66"], "one_electron_levels_in_the_gap_eV": {"HSE06": ["0.20: up, filled, 53% on Sb, 29% on S, 18% on Hf", "0.50: up, filled, 45% on S, 37% on Sb, 18% on Hf", "0.75: up, filled, 42% on Sb, 35% on S, 23% on Hf", "0.40: down, filled, 53% on Sb, 27% on S, 20% on Hf", "0.90: down, filled, 42% on Sb, 33% on S, 25% on Hf", "1.74: down, empty, 40% on Sb, 32% on Hf, 27% on S"], "r²SCAN+rVV10 with spin–orbit coupling": ["0.04: filled", "0.12: filled", "0.38: filled", "0.63: filled", "0.71: filled", "1.15: empty"]}, "nearest_atoms": ["Sb 0.00 0.00 2.06", "Hf -1.90 1.08 -0.04", "Hf -0.10 -2.11 -0.03", "Hf 1.77 1.13 -0.03", "S 1.72 -1.00 -1.41", "S -0.07 2.14 -1.43", "S -1.90 -1.02 -1.44", "S -1.87 3.17 1.44", "S 1.74 -3.11 1.44", "S 3.57 0.04 1.43", "S -3.70 0.02 1.44", "S -1.93 -3.17 1.42", "S 1.77 3.24 1.42"]}, {"charge": -1, "method": "HSE06", "net_spin_μB": 0, "structure": "One Sb lies 0.60 Å outwards from a site of S, with 3 Hf at 2.84 Å.", "Bader_charges_e": ["Sb -1.01"], "one_electron_levels_in_the_gap_eV": {"HSE06": ["0.50: filled, 49% on Sb, 29% on S, 22% on Hf", "0.80 (×2): filled, 42% on Sb, 31% on S, 27% on Hf"], "r²SCAN+rVV10 with spin–orbit coupling": ["0.23 (×2): filled", "0.57 (×2): filled", "0.70 (×2): filled"]}, "charge_correction_eV": 0.47, "nearest_atoms": ["Sb 0.00 0.00 2.16", "Hf 0.00 -2.08 0.23", "Hf -1.80 1.04 0.23", "Hf 1.80 1.04 0.23", "S 0.00 2.08 -1.25", "S 1.80 -1.04 -1.25", "S -1.80 -1.04 -1.25", "S 1.88 -3.23 1.55", "S 3.74 -0.02 1.55", "S -1.89 -3.23 1.55", "S -1.86 3.25 1.55", "S 1.86 3.25 1.55", "S -3.74 -0.02 1.55"]}], "run_times": ["r²SCAN+rVV10 single point in our DFT code (36 atoms): 14 s on 4 vCPUs (AMD EPYC).", "r²SCAN+rVV10 rough relaxations of the search, up to eight in turn, in our DFT code, 17 runs (36 atoms): 25 to 1,092 s each on 4 vCPUs (AMD EPYC, Intel Xeon).", "relaxations with a learned potential, and not DFT (36 atoms): 10 s on one shared H100.", "relaxations with the learned potential PET-MAD, and not DFT (36 atoms): 87 s on 16 vCPUs (AMD EPYC).", "r²SCAN+rVV10 single point in our DFT code, 6 runs (108 atoms): 43 to 277 s each on 16 vCPUs (AMD EPYC, Intel Xeon).", "r²SCAN+rVV10 relaxation in our DFT code, 8 runs (108 atoms): 100 to 358 s each on 16 vCPUs (AMD EPYC, Intel Xeon).", "HSE06 single point in our DFT code (108 atoms): 17 s on one H200.", "HSE06 relaxation in our DFT code, 8 runs (108 atoms): 15 to 24 s each on one H200.", "HSE06 relaxation in our DFT code, 4 runs (108 atoms): 205 to 549 s each on 16 vCPUs (Intel Xeon).", "HSE06 search for a lower electronic state in our DFT code, 4 runs (108 atoms): 30 to 41 s each on one H200.", "r²SCAN+rVV10 search for a lower electronic state in our DFT code, 5 runs (108 atoms): 164 to 2,003 s each on 16 vCPUs (AMD EPYC, Intel Xeon).", "screened hybrid single point in our DFT code (108 atoms): 38 s on one H200.", "screened hybrid single point with a search for a lower electronic state in our DFT code, 4 runs (108 atoms): 45 to 120 s each on one H200.", "rev-vdW-DF2 single point in our DFT code (108 atoms): 30 s on 16 vCPUs (AMD EPYC).", "rev-vdW-DF2 relaxation with a search for a lower electronic state in our DFT code, 4 runs (108 atoms): 142 to 190 s each on 16 vCPUs (AMD EPYC, Intel Xeon).", "r²SCAN+rVV10 spin–orbit single point in our DFT code (108 atoms): 22 s on one H100.", "r²SCAN+rVV10 spin–orbit single point with a search for a lower electronic state in our DFT code, 4 runs (108 atoms): 18 to 46 s each on one H200.", "HSE06 search for a lower electronic state in our DFT code (108 atoms): 1,833 s on 16 vCPUs (AMD EPYC)."]}